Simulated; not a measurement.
{"formula": "Ta4Nb3Mo4", "space_group": "C2/m", "property": "electric field gradients and quadrupole couplings", "method": {"name": "r²SCAN", "program": "dft", "known_error": "In our tests on 74 crystals, 83 quadrupole couplings of various elements lay typically 10% from the measured ones, and within 25% four times in five, though small ones can be far off."}, "notes": ["Spin–orbit coupling is left out, which can move the gradients at and beside Ta. In our tests it moved some heavy elements' by next to nothing, and Bi's in Bi₂Se₃ by over half."], "caution": "Some of these results are doubtful; see the notes after them.", "values": {"sites": null}, "structure": {"cell": {"a": 28.843, "b": 4.511, "c": 2.891, "beta": 94.02}, "sites": [["Ta", "4i", 0.0901, 0, 0.707], ["Ta", "4i", 0.273, 0, 0.2061], ["Nb", "2a", 0, 0, 0], ["Nb", "4i", 0.3638, 0, 0.8912], ["Mo", "4i", 0.1817, 0, 0.4469], ["Mo", "4i", 0.4549, 0, 0.6398]], "relaxed_in": "r²SCAN", "starting_structure": "a calculated one from the Alexandria database"}, "ground_state": {"method": "r²SCAN", "program": "dft", "energy_above_hull_meV_per_atom": 58, "magnetic_order": "none"}, "notes_on_the_results": {"notes": ["The gradients are for atoms at rest. Vzz is the tensor's principal value of largest size, in 10²¹ V/m², and η its asymmetry. C_Q is the size of eQVzz/h, for ⁹³Nb, which has spin 9/2 and Q = −320 mb (Stone, IAEA, INDC(NDS)-0833, 2021). A site's number counts its element's sites in the structure's order. None is given as a value, since a gradient at Nb didn't settle.", "At Nb1, Vzz = +1.72 at 81° to its shortest bond (to Mo) and η = 0.60, so ⁹³Nb has C_Q = 13.3 MHz and its highest NQR line at 2.15 MHz. A coarser mesh of k-points changes it by 5%.", "The gradient at Nb2 didn't settle, since its Vzz of about +0.40 changes by 0.13 on a coarser mesh of k-points.", "By Löwdin's projections, Nb1's d orbitals hold 4.34 electrons, and dxy + dx²−y² − (dxz + dyz)/2 − dz² is −0.10, with z along the axis of Vzz. These counts move charge from anions to cations, so they compare only between sites with like neighbours, and to about 0.03 electron. A positive imbalance makes Vzz more positive, but uneven p orbitals, which aren't counted, often outweigh it.", "Vzz at other sites: Ta1 −2.69, Ta2 −2.25, Mo1 −1.01 (with η = 0.89, so of unsure sign), Mo2 −1.04.", "At another element's site that isn't called unsure, a coarser mesh of k-points may change the gradient by up to a quarter, or by 0.04 × 10²¹ V/m² where it is small."]}, "run_times": {"this_property": ["r²SCAN single point with electric field gradients, 2 runs (11 atoms): 13 s (504 k-points) and 17 s (1,056 k-points) on 16 vCPUs (AMD EPYC).", "r²SCAN single point (11 atoms, 504 k-points): 30 s on 16 vCPUs (Intel Xeon).", "Together these used 16 vCPU-minutes."]}}